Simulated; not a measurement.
{"formula": "Rb3ScS3", "space_group": "C2/m", "property": "electric field gradients and quadrupole couplings", "method": {"name": "r²SCAN+rVV10", "program": "dft", "known_error": "In our tests on 74 crystals, 83 quadrupole couplings of various elements lay typically 10% from the measured ones, and within 25% four times in five, though small ones can be far off."}, "notes": ["The gradients are for atoms at rest. Vzz is the tensor's principal value of largest size. A coupling is the size of eQVzz/h, for the isotope's tabulated quadrupole moment Q (Stone, IAEA, INDC(NDS)-0833, 2021). A site's number counts its element's sites in the structure's order.", "The remaining notes are on the crystal's structure and ground state.", "The gap in r²SCAN+rVV10 is typically 20 to 30% too narrow, by our tests."], "caution": "Some of these results are doubtful; see the notes after them.", "structure": {"cell": {"a": 8.913, "b": 13.478, "c": 7.936, "beta": 101.42}, "sites": [["Rb", "4g", 0, 0.1787, 0], ["Rb", "4h", 0, 0.2539, 0.5], ["Rb", "4i", 0.3833, 0, 0.1399], ["Sc", "4i", 0.1717, 0, 0.6436], ["S", "4i", 0.0992, 0, 0.3236], ["S", "8j", 0.2006, 0.3549, 0.2268]], "relaxed_in": "r²SCAN+rVV10", "starting_structure": "a calculated one, made by putting other elements into a structure from the Materials Project or the Crystallography Open Database and relaxing it with the learned potential PET-OMat"}, "values": {"sites": {"Rb1": {"Vzz_1e21_V_per_m2": -0.58, "asymmetry": 0.51, "isotope": "87Rb", "quadrupole_coupling_size_MHz": 1.86, "highest_NQR_line_MHz": 0.972}, "Rb2": {"Vzz_1e21_V_per_m2": -3.33, "asymmetry": 1.0, "isotope": "87Rb", "quadrupole_coupling_size_MHz": 10.7, "highest_NQR_line_MHz": 6.2}, "Rb3": {"Vzz_1e21_V_per_m2": -2.88, "asymmetry": 0.01, "isotope": "87Rb", "quadrupole_coupling_size_MHz": 9.29, "highest_NQR_line_MHz": 4.64}, "Sc": {"Vzz_1e21_V_per_m2": 3.63, "asymmetry": 0.14, "Vzz_axis": "at 89° to its shortest bond (to S)", "isotope": "45Sc", "quadrupole_coupling_size_MHz": 19.3, "highest_NQR_line_MHz": 4.13}, "S1": {"Vzz_1e21_V_per_m2": -1.18, "asymmetry": 0.02, "isotope": "33S", "quadrupole_coupling_size_MHz": 1.98, "highest_NQR_line_MHz": 0.992}, "S2": {"Vzz_1e21_V_per_m2": -2.17, "asymmetry": 0.89, "isotope": "33S", "quadrupole_coupling_size_MHz": 3.64, "highest_NQR_line_MHz": 2.04}}}, "ground_state": {"method": "r²SCAN+rVV10", "program": "dft", "energy_above_hull_meV_per_atom": 0, "magnetic_order": "none"}, "notes_on_the_results": {"notes": ["Where the asymmetry is near 1, Vzz's sign and axis say little."]}, "run_times": {"this_property": ["r²SCAN+rVV10 single point with electric field gradients (14 atoms, 96 k-points): 12 s on 16 vCPUs (Intel Xeon)."]}}